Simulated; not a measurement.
{"formula": "Na5V3F14", "space_group": "Cccm", "property": "a calculation that gave no result", "of": {"calculation": "magnetocrystalline anisotropy", "settings": {"functional": "r2SCAN", "self-consistent": false}}, "method": {"name": "magnetocrystalline anisotropy, for the crystal as relaxed in r²SCAN+U (U = 1 eV on V)", "program": "dft"}, "notes": ["The remaining notes are on the crystal's structure and ground state.", "The crystal's structure is within 0.1 Å of space group P4/mnc.", "In our tests on five chlorides and bromides, the gap in r²SCAN with a U was up to 1.5 eV too narrow. We have tested no fluoride, whose gap may be several eV too narrow.", "r²SCAN+U can choose the wrong magnetic order, or give one to a crystal that really has none.", "With a U, an order of the d orbitals can distort a crystal far more than it really does."], "caution": "The crystal's structure or ground state is in some doubt; see the notes after the results.", "structure": {"cell": {"a": 10.284, "b": 10.331, "c": 10.342}, "sites": [["Na", "4e", 0.25, 0.25, 0], ["Na", "8g", 0.2199, 0, 0.25], ["Na", "8h", 0, 0.2786, 0.25], ["V", "4c", 0, 0, 0], ["V", "4d", 0, 0.5, 0], ["V", "4f", 0.25, 0.75, 0], ["F", "8k", 0.25, 0.25, 0.3156], ["F", "8l", 0.0789, 0.6767, 0], ["F", "8l", 0.1778, 0.9256, 0], ["F", "16m", 0.0711, 0.1141, 0.1282], ["F", "16m", 0.1125, 0.4274, 0.1283]], "relaxed_in": "r²SCAN+U (U = 1 eV on V)", "starting_structure": "a calculated one from the Materials Cloud three-dimensional crystals database, as copied in the data set Massive Atomic Diversity"}, "ground_state": {"method": "r²SCAN+U", "program": "dft", "energy_above_hull_meV_per_atom": 10, "magnetic_order": "antiferromagnetic", "kind_of_order_is_decided_in_this_method": false}, "notes_on_the_results": {"notes": ["The anisotropy is not settled, since the spins' response to spin–orbit coupling comes out unstable. An unstable response may be the method's fault, or the calculated collinear order may be no minimum.", "The remaining notes are on the crystal's structure and ground state.", "The crystal's relaxation began in space group P4/mnc with 44 atoms in the primitive cell, and didn't keep that symmetry.", "The magnetic order is undecided, since the lowest states are too close to rank with confidence."]}, "run_times": {"this_calculation": ["r²SCAN single point with force-theorem magnetic anisotropy, stopped by an error, 3 runs (44 atoms, 32 k-points, spin-polarised): 3.1 to 9.6 min each on 16 vCPUs (AMD EPYC), summing to 20 min."]}}